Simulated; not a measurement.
{"formula": "Ca2Cu3Ga4Si", "space_group": "P-4m2", "property": "orbital make-up of the electronic states", "method": {"name": "r²SCAN, with Löwdin's projections of the states", "program": "our DFT code", "known_error": "In our tests on 61 crystals, our DFT code and VASP agreed within 0.05 eV on a centre and 1 point on a share nine times in ten, but another choice of orbitals often changes a share by 10 to 60% of itself, and typically moves a centre by 0.1 eV, or by 0.3 for an early metal's d and 0.7 for a metal's p."}, "notes": ["Our DFT code projects the states on free atoms' orbitals, made orthogonal by Löwdin's method, and our own script averages over energy, so counts and shares are approximate.", "A shell's centre is the mean energy of the middle 80% of its filled states, over all its element's atoms, and its marks are the means around their 10% and 90% points. Its count includes its share of the bonds, so a formally empty shell has one too.", "Energies are from the Fermi level, and states are counted down to −12 eV, or −17 for Ga 4s, Ga 4p and Si 3p. A shell may have gaps between its marks, so its centre is a mean and needn't be a level. Weight in a distant band can pull a mark far out, and the centre too.", "Densities of states are of both spins, and are converged to about 5%, except beside narrow peaks and in dips. Those at the Fermi level are averaged over about 0.1 eV, so beside a steep edge they take in its tail.", "The rest of the states lies in shells that aren't named, such as most elements' outer s, or in no orbital, as between the atoms. Most metals' empty p shells aren't projected on, so their neighbours' counts and shares take in part of that weight.", "The empty d shell of Ca is projected on for the shares, and not for the counts.", "The d shell of Ca is wide enough to take in part of the neighbours' states, so its weight at the Fermi level can be too high."], "structure": {"cell": {"a": 4.038, "c": 10.699}, "sites": [["Ca", "2g", 0, 0.5, 0.2545], ["Cu", "1a", 0, 0, 0], ["Cu", "2g", 0, 0.5, 0.6347], ["Ga", "1c", 0.5, 0.5, 0.5], ["Ga", "1d", 0, 0, 0.5], ["Ga", "2g", 0, 0.5, 0.86], ["Si", "1b", 0.5, 0.5, 0]], "relaxed_in": "r²SCAN", "starting_structure": "a calculated one from the Alexandria database"}, "values": {"filled_shells": {"Cu 3d": {"electrons_per_atom": 9.7, "centre_eV": -3.37, "lower_mark_eV": -4.1, "upper_mark_eV": -2.5}, "Ga 4s": {"electrons_per_atom": 1.3, "centre_eV": -6.45, "lower_mark_eV": -9.7, "upper_mark_eV": -1.7}, "Ga 4p": {"electrons_per_atom": 2.6, "centre_eV": -2.98, "lower_mark_eV": -7.4, "upper_mark_eV": -0.5}, "Si 3p": {"electrons_per_atom": 3.0, "centre_eV": -3.92, "lower_mark_eV": -7.9, "upper_mark_eV": -1.0}}, "states_at_the_fermi_level_per_eV_per_atom": 0.35, "mean_states_per_eV_per_atom_in_ranges_from_the_fermi_level": {"−1.5 to 0 eV": 0.4, "−0.3 to 0 eV": 0.36, "0 to 0.3 eV": 0.32, "0 to 1.5 eV": 0.27}, "shares_at_the_fermi_level_percent": {"Ga 4p": 50, "Ca 3d": 19, "Cu 3d": 9, "Si 3p": 6, "Ga 4s": 5, "the rest": 11}, "states_at_the_fermi_level_per_eV_per_atom_of_its_element": {"Ca 3d": 0.33, "Cu 3d": 0.11, "Ga 4s": 0.043, "Ga 4p": 0.44, "Si 3p": 0.19}}, "ground_state": {"method": "r²SCAN", "program": "our DFT code", "energy_above_hull_meV_per_atom": 59, "magnetic_order": "none"}, "notes_on_the_results": {"notes": ["Within 1.5 eV of the Fermi level the density of states, per eV and atom and averaged over about 0.1 eV, is highest (0.46) at −1.00 eV. Within 1.5 eV of the Fermi level it is lowest (0.18) at +1.15 eV."]}, "run_times": {"this_property": ["Our DFT code, r²SCAN single point with density of states, 2 runs (10 atoms, 324 k-points, 1,536-point k-mesh for the density of states): 26 to 29 s each on 16 vCPUs (AMD EPYC).", "Of these, the runs added for the analysis of the shells (methods run: r²SCAN) used 6.9 vCPU-minutes.", "Of these, the runs added for the analysis of the Fermi level (methods run: r²SCAN) used 7.7 vCPU-minutes.", "A calculation may also rest on runs that weren't added for it."]}}